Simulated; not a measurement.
{"guest": "As", "face": "CsCl-type RuSi(110)", "about": "As in place of Si, from the face inwards. That bears on whether it gathers at the face of a growing film of RuSi, or is buried in it. The face was cut from the crystal with a = 2.93 Å, with Ru and Si outermost.", "method": "Plane-wave PAW DFT in VASP 6.6.1, with its usual datasets at 450 eV. rev-vdW-DF2 made the structures, from the proposals of the learned potential PET-MAD. RPBE, BEEF-vdW and r²SCAN+rVV10 are single points on those, with all lengths scaled to each one's own lattice. The face is an ideal one, in a small cell with no other defect, and energies are electronic unless they say otherwise. The slab is Ru36Si36, 10.4 Å thick with its lowest 24 atoms held, in a cell of 0.73 nm² by 23.9 Å. Its k-mesh is 3×3 for structures and 4×4 shifted for energies, which are extrapolated from a Gaussian smearing of 0.2 eV, and have a dipole correction. The slab's runs have no spin, and each state was tested for a magnet from one start in rev-vdW-DF2. Against rev-vdW-DF2's, lengths are +0.6% in RPBE, +0.3% in BEEF-vdW, -0.6% in r²SCAN+rVV10. The guest is counted from AsH3 less 3/2 H2, in the gas, and the atom that it replaces from solid Si, which needn't be in equilibrium with this compound.", "search": "One Si atom was replaced in each of 3 of its planes. At each site, PET-MAD relaxed 32 starts up to 1.5 Å off the site, and DFT the lowest one or two that stayed within 2.4 Å of it and left the other atoms on theirs. Any structure in which whole planes of the film had slid was set aside, even if lower, since these values are for the unfaulted film. The guest may be lower between the atoms, on top of the face, or where a neighbour has filled the site, none of which is sought here, and nor is any barrier.", "known_errors": ["Our check against measurements, mostly quoted ones, had only lone atoms in pure metals, with no halogen and only two on a lattice site. It added the interstitials' zero-point energies. For the deepest H's energy against the enthalpy of solution in the bulk, in 14 cases (H), rev-vdW-DF2 was off by a mean 0.11 eV (24% of their mean size), and by 21% in the changes between them, which met our mark. The first figure is 42% in RPBE, 52% in BEEF-vdW and 23% in r²SCAN+rVV10. For the face's state against the deepest, beside the enthalpy of segregation, in 15 cases (C, S, Si and H), rev-vdW-DF2 was off by a mean 0.29 eV (23% of their mean size), and by 56% in the changes between them, which missed our mark. The first figure is 25% in RPBE, 25% in BEEF-vdW and 30% in r²SCAN+rVV10. Those on a lattice site were off by 0.70 eV (50%) and 0.75 eV (79%), against measurements that we had marked beforehand as weak.", "In random samples, the differences between a case's states and tops moved by a mean 0.01 eV (1% of their mean size) and at most 0.10 eV, in 174 cases, with two more k-points each way in rev-vdW-DF2. Lone atoms' formation energies then moved by a mean 0.01 eV (1% of their mean size) and at most 0.14 eV, in 171 cases. The Bader charges' grid wasn't tested.", "Our DFT code, a second code with its own datasets, differed on the energies between states and tops by a mean 0.02 eV (1% of their mean size) and at most 0.14 eV, in 122 cases, and in r²SCAN+rVV10 by a mean 0.02 eV (1% of their mean size) and at most 0.15 eV, in 122 cases. It didn't repeat the formation energies.", "On lattice sites, a larger slab moved those differences in rev-vdW-DF2 by a mean 0.11 eV (13% of their mean size) and at most 0.53 eV, in 18 cases, and the formation energies by a mean 0.09 eV (5% of their mean size) and at most 0.59 eV, in 20 cases.", "Between the atoms, a larger slab moved those differences in rev-vdW-DF2 by a mean 0.08 eV (4% of their mean size) and at most 0.37 eV, in 9 cases, and the formation energies by a mean 0.05 eV (4% of their mean size) and at most 0.20 eV, in 9 cases.", "With three times the starts, on the same potential, 1 of 119 states and 1 of 15 tops were new or over 0.05 eV lower."], "sites": [{"site_under_the_outermost_atoms_Å": 0.0, "the_guest_lies": "in the site", "formation_energy_eV": {"rev-vdW-DF2": -0.69, "RPBE": -0.23, "BEEF-vdW": -0.61, "r²SCAN+rVV10": -0.52, "range": "0.46 eV, 90% of their mean size", "signs": "agree"}, "energy_over_that_at_4.2_Å_eV": {"rev-vdW-DF2": -1.26, "RPBE": -1.33, "BEEF-vdW": -1.36, "r²SCAN+rVV10": -1.52, "range": "0.26 eV, 19% of their mean size", "signs": "agree"}, "in_rev-vdW-DF2": {"move_off_the_site_Å": 0.6, "height_over_the_clean_face's_outermost_atoms_Å": 0.6, "nearest_neighbours_Å": {"Ru": [2.61, 2.61, 2.64, 2.64], "Si": [2.99, 2.99]}, "bader_charge_e": -0.05, "largest_move_of_a_film_atom_Å": 0.07, "it_and_its_neighbours_Å": "As 0.00 0.00 0.60; Ru 2.40 -0.66 -0.18; Ru -2.40 0.66 -0.18; Ru -1.48 -2.04 -0.18; Ru 1.48 2.04 -0.18; Si 0.96 -2.75 -0.07; Si -0.96 2.75 -0.07"}}, {"site_under_the_outermost_atoms_Å": 2.1, "the_guest_lies": "in the site", "formation_energy_eV": {"rev-vdW-DF2": 0.59, "RPBE": 1.14, "BEEF-vdW": 0.78, "r²SCAN+rVV10": 1.06, "range": "0.55 eV, 62% of their mean size", "signs": "agree"}, "energy_over_that_at_4.2_Å_eV": {"rev-vdW-DF2": 0.02, "RPBE": 0.03, "BEEF-vdW": 0.03, "r²SCAN+rVV10": 0.06, "range": "0.04 eV, of values near zero", "signs": "too near zero to tell"}, "in_rev-vdW-DF2": {"move_off_the_site_Å": 0.05, "height_over_the_clean_face's_outermost_atoms_Å": -2.06, "nearest_neighbours_Å": {"Ru": [2.44, 2.44, 2.56, 2.56, 2.56, 2.56, 2.66, 2.66], "Si": [2.96, 2.96]}, "bader_charge_e": 0.19, "largest_move_of_a_film_atom_Å": 0.11, "it_and_its_neighbours_Å": "As 0.00 0.00 -2.06; Ru 0.49 -1.40 -0.12; Ru -0.49 1.40 -0.12; Ru 2.46 -0.70 -2.19; Ru -2.46 0.70 -2.19; Ru 1.47 2.09 -2.19; Ru -1.47 -2.09 -2.19; Ru 0.49 -1.40 -4.26; Ru -0.49 1.40 -4.26; Si -0.99 2.79 -2.08; Si 0.99 -2.79 -2.08"}}, {"site_under_the_outermost_atoms_Å": 4.2, "the_guest_lies": "in the site", "formation_energy_eV": {"rev-vdW-DF2": 0.57, "RPBE": 1.1, "BEEF-vdW": 0.75, "r²SCAN+rVV10": 1.0, "range": "0.53 eV, 62% of their mean size", "signs": "agree"}, "in_rev-vdW-DF2": {"move_off_the_site_Å": 0.02, "height_over_the_clean_face's_outermost_atoms_Å": -4.19, "nearest_neighbours_Å": {"Ru": [2.5, 2.5, 2.56, 2.56, 2.56, 2.56, 2.59, 2.59], "Si": [2.96, 2.96, 2.98, 2.98, 3.0, 3.0]}, "bader_charge_e": 0.17, "largest_move_of_a_film_atom_Å": 0.06, "it_and_its_neighbours_Å": "As 0.00 0.00 -4.19; Ru -0.49 1.39 -2.17; Ru 0.49 -1.39 -2.17; Ru -1.48 -2.09 -4.23; Ru 1.48 2.09 -4.23; Ru 2.46 -0.70 -4.23; Ru -2.46 0.70 -4.23; Ru 0.49 -1.39 -6.32; Ru -0.49 1.39 -6.32; Si 0.99 -2.79 -4.20; Si -0.99 2.79 -4.20; Si 1.97 0.70 -6.31; Si -1.97 -0.70 -6.31; Si 1.97 0.70 -2.05; Si -1.97 -0.70 -2.05"}}], "run_times": ["rev-vdW-DF2 single points on a crystal at several volumes in VASP, 2 runs (2 atoms): 370 to 395 s each on 16 vCPUs (AMD EPYC).", "RPBE single points on a crystal at several volumes in VASP, 2 runs (2 atoms): 23 to 31 s each on 16 vCPUs (AMD EPYC).", "BEEF-vdW single points on a crystal at several volumes in VASP, 2 runs (2 atoms): 395 to 431 s each on 16 vCPUs (AMD EPYC).", "r²SCAN+rVV10 single points on a crystal at several volumes in VASP, 2 runs (2 atoms): 89 to 367 s each on 16 vCPUs (AMD EPYC).", "a search with the learned potential PET-MAD, 4 runs (72 atoms): 56 to 63 s each on 16 vCPUs (AMD EPYC).", "rev-vdW-DF2 relaxation of a slab in VASP, with the learned potential PET-MAD choosing the steps, 5 runs (72 atoms): 981 to 1,367 s each on 16 vCPUs (AMD EPYC, Intel Xeon).", "rev-vdW-DF2 single point on a slab in VASP, with Bader's charges by critic2, 4 runs (72 atoms): 568 to 1,071 s each on 16 vCPUs (AMD EPYC, Intel Xeon).", "RPBE, BEEF-vdW and r²SCAN+rVV10 single points on a slab in VASP, 4 runs (72 atoms): 2,927 to 4,122 s each on 16 vCPUs (AMD EPYC, Intel Xeon).", "rev-vdW-DF2 test for spin in VASP, 4 runs (72 atoms): 1,556 to 4,299 s each on 16 vCPUs (AMD EPYC, Intel Xeon).", "rev-vdW-DF2 relaxation of a molecule, and its single points in four functionals, in VASP, 2 runs (2 to 4 atoms): 132 to 254 s each on 16 vCPUs (AMD EPYC)."]}